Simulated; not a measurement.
{"material": "amorphous SiO₂/largely crystalline HfO₂ with an oxide layer of 75% B and 25% Nb", "family": "dipole layers between amorphous silica and largely crystalline hafnia", "design": {"dopant": "Nb", "codopant": "B", "share": 75}, "added_cations_1e14_per_cm2": {"B": 5.44, "Nb": 1.81}, "method": "Learned potentials made this structure. NEP89 quenched the two films, and PET-MAD relaxed them, and then, with every mass set to 25 u, melted the middle of the stack at 5000 K, held it at 3200 K for 4.5 ps, cooled it to 1400 K in 9 ps and then to 100 K, and relaxed it. r²SCAN at 500 eV (PAW, Γ point, dipole correction) then relaxed it for up to 12 steps, towards 0.12 eV/Å. Atoms tagged 0 stayed where the potentials put them, and those tagged 2 moved as one body. The undoped stacks' and crystalline oxides' values were calculated beforehand in the DFT code, with the same PAW files. A threshold shift is the vacuum step of a blank, which is the same stack with a layer of HfO₂, less this stack's.", "check_against_measurements": "This method missed its check: for six elements, differences between mean shifts were 0.32 V off, where 0.25 was allowed and predicting no change gives 0.44. That supports a large change's direction, and not its size. The other quantities are unchecked. No measured shift was compared for B. No measured shift was compared for Nb.", "limits": "There is no silicon channel, gate metal or fixed charge, and the layer was put at the interface by hand. The potentials have no explicit long-range electrostatics. PET-MAD's energies favour large dipoles more than r²SCAN's do, so it probably exaggerates differences between layers. The slab's free faces can set its gap. The melt's height is fixed by an assumed volume for each oxide, which the added thickness mostly repeats.", "note": "This is one small glass. Its step scatters from glass to glass by 0.6 to 1.2 V, depending on the layer, so only the mean of many is a prediction. A state's shares are as the DFT code divides it among the atoms, and another division would give other shares.", "zero_of_the_shifts": "The blank only adds HfO₂ to HfO₂, which should shift nothing, yet its vacuum step lies 0.26 ± 0.05 V from that of the stack with no layer, for an unknown cause. So the zero of these shifts is unsure by about that much, and those from the blank were mostly more negative than the measured ones. This layer's mean shift is negative from the blank and positive from the stack with no layer, so the calculation doesn't show which way it moves a threshold.", "threshold_shift_of_all_cells_V": {"mean": -0.099, "standard_error": 0.079, "cells": 126, "mean_from_the_stack_with_no_layer": 0.168}, "r2SCAN": {"vacuum_step_hafnia_less_silica_eV": -0.879, "slab_gap_eV": 3.353, "highest_filled_state_shares": {"Si": 0.01, "O": 0.93, "Hf": 0.04, "Nb": 0.0, "B": 0.02}, "lowest_empty_state_shares": {"Si": 0.02, "O": 0.34, "Hf": 0.02, "Nb": 0.61, "B": 0.01}, "threshold_shift_V": -1.038, "largest_force_left_eV_per_angstrom": 0.103, "dopants": {"B": {"effective_coordination_number": 2.79, "oxygen_bond_angstrom": 1.352, "share_of_its_oxygens_on_Si": 0.36, "share_of_its_oxygens_on_Hf": 0.29}, "Nb": {"effective_coordination_number": 3.92, "oxygen_bond_angstrom": 1.86, "share_of_its_oxygens_on_Si": 0.62, "share_of_its_oxygens_on_Hf": 0.12}}, "Si_O_Si_bridges": 42, "oxygens_on_one_Si": 12, "O_O_bonds": 0}, "structure_from_the_learned_potentials": {"cell_angstrom": [10.5, 10.5, 29.0], "elements": "Si Si O O Si O Si O O O O O Si O O O Si O O O O Si O O Si O O O O O Si O O O O O O Si O O Si O O O Si O O O O O O Si O Si O O O Si O Si Si O Si Si Si Si Si O Si O Si O O O O Hf O Hf O O Hf O O Hf Hf Hf O Hf Hf O Hf O O O O O O O O Hf Hf O O O Hf Hf O Hf O O O O O Hf O O Hf Hf O O O Hf O O O O O Hf O O O Hf Hf O O O O Hf Hf Hf O O O O Nb O O B O O B Nb B O B O O O B B O O O O O O", "tags": "1110110010101001010011110011100110001110111001110010000001111010000001102221222211111211211112222121222122122211211222111121112111222122112121211111111111111111111111", "positions_angstrom": [[8.065, 7.926, 11.177], [9.835, 4.184, 11.62], [9.299, 7.604, 10.14], [8.092, 8.083, 7.809], [0.121, 2.429, 9.105], [8.045, 8.232, 15.196], [3.524, 4.917, 7.834], [3.116, 3.634, 6.89], [0.963, 9.203, 11.113], [4.098, 6.416, 5.342], [4.262, 3.267, 11.537], [0.769, 2.7, 5.913], [8.304, 6.99, 14.177], [2.774, 8.664, 6.312], [2.64, 6.227, 7.475], [7.402, 1.383, 9.937], [5.498, 5.743, 5.974], [10.474, 3.471, 10.32], [1.29, 6.825, 5.386], [4.812, 10.078, 5.906], [3.445, 8.651, 10.552], [4.744, 3.563, 10.023], [0.335, 5.386, 11.98], [2.631, 0.632, 10.539], [6.309, 0.128, 6.1], [5.06, 5.32, 7.481], [6.379, 10.293, 14.985], [2.493, 4.537, 12.464], [3.533, 4.449, 9.373], [6.863, 2.955, 7.544], [2.055, 2.389, 6.869], [5.099, 2.243, 9.156], [0.018, 4.718, 15.956], [10.346, 6.828, 7.727], [1.585, 2.335, 8.427], [8.13, 5.674, 8.822], [0.846, 0.944, 12.433], [7.076, 0.929, 14.041], [5.262, 10.435, 10.433], [6.619, 6.899, 5.918], [1.08, 0.327, 10.945], [0.022, 0.954, 9.855], [6.884, 6.872, 10.775], [3.594, 10.123, 8.341], [2.75, 7.057, 6.081], [8.359, 4.746, 11.306], [6.091, 4.446, 10.078], [7.658, 9.454, 10.928], [6.418, 1.572, 5.341], [9.166, 7.465, 5.486], [6.66, 0.798, 12.484], [3.431, 10.082, 6.735], [10.021, 4.987, 5.976], [7.791, 7.989, 6.201], [2.642, 0.963, 6.371], [6.151, 4.342, 5.367], [6.517, 0.387, 7.685], [2.27, 8.352, 11.618], [8.397, 7.685, 12.715], [3.765, 10.123, 9.94], [6.74, 0.263, 10.967], [9.66, 3.036, 7.896], [7.34, 5.408, 10.225], [9.029, 7.041, 8.648], [10.364, 6.546, 6.116], [6.956, 3.012, 5.91], [6.589, 1.735, 8.571], [8.534, 3.008, 5.514], [9.867, 3.431, 6.321], [9.684, 3.172, 12.883], [6.862, 9.03, 15.991], [7.341, 9.453, 5.648], [5.985, 7.431, 23.653], [8.378, 9.18, 21.646], [3.178, 0.43, 23.6], [5.267, 3.914, 18.129], [5.656, 2.18, 21.842], [9.795, 0.427, 22.131], [5.985, 0.431, 23.653], [3.128, 9.181, 21.643], [0.425, 0.435, 18.323], [9.786, 2.171, 17.994], [1.789, 1.79, 17.747], [2.946, 2.055, 19.465], [0.805, 3.622, 17.417], [7.129, 9.18, 23.23], [1.066, 5.498, 18.255], [8.41, 2.178, 19.497], [4.543, 7.43, 22.126], [9.06, 6.323, 17.79], [3.051, 9.12, 19.532], [4.286, 3.85, 19.94], [5.879, 7.82, 16.405], [5.656, 5.68, 21.841], [3.127, 2.181, 21.644], [0.736, 0.427, 23.656], [3.127, 5.684, 21.644], [4.373, 2.027, 17.938], [8.426, 3.931, 23.605], [8.266, 5.896, 19.486], [1.881, 5.677, 23.231], [5.985, 3.931, 23.655], [0.406, 9.179, 21.843], [4.253, 7.406, 20.02], [7.13, 5.68, 23.231], [1.881, 2.178, 23.231], [1.776, 3.669, 19.492], [7.13, 2.179, 23.231], [0.735, 3.928, 23.659], [3.176, 3.93, 23.599], [6.795, 2.527, 18.376], [6.492, 5.374, 18.721], [8.377, 2.181, 21.647], [5.396, 7.227, 18.247], [4.366, 0.464, 20.024], [3.177, 7.431, 23.602], [9.793, 7.428, 22.131], [4.544, 3.931, 22.127], [7.008, 7.722, 19.383], [9.1, 4.024, 19.93], [4.122, 2.932, 14.598], [2.659, 5.591, 19.519], [0.405, 5.678, 21.844], [9.705, 6.285, 14.42], [4.011, 5.695, 18.035], [9.544, 7.503, 20.03], [0.405, 2.178, 21.846], [5.679, 0.51, 18.424], [9.757, 9.253, 18.02], [7.126, 0.39, 19.777], [0.737, 7.428, 23.656], [1.882, 9.177, 23.23], [9.793, 3.928, 22.132], [1.791, 7.548, 19.418], [8.426, 7.43, 23.606], [8.427, 0.429, 23.604], [9.631, 0.476, 19.974], [8.314, 9.227, 19.457], [4.545, 0.432, 22.128], [0.238, 7.363, 17.985], [5.656, 9.181, 21.84], [1.802, 0.275, 19.776], [8.377, 5.682, 21.646], [1.388, 9.878, 15.022], [10.295, 1.666, 13.84], [2.638, 3.878, 16.387], [3.136, 8.719, 15.498], [3.332, 3.353, 15.481], [8.69, 0.735, 14.212], [7.197, 5.736, 14.213], [2.084, 9.348, 16.159], [6.009, 4.259, 14.432], [2.421, 9.147, 14.375], [7.166, 9.848, 17.402], [1.676, 5.559, 12.064], [0.562, 2.198, 15.314], [2.182, 6.765, 11.715], [0.658, 7.061, 16.082], [10.48, 5.999, 15.529], [3.832, 4.251, 12.401], [1.793, 9.42, 17.471], [2.676, 8.91, 13.092], [5.626, 4.485, 16.166], [6.809, 2.526, 14.368], [4.584, 9.229, 18.209], [4.774, 4.937, 13.131]]}, "structure_after_r2SCAN": {"cell_angstrom": [10.5, 10.5, 29.0], "elements": "Si Si O O Si O Si O O O O O Si O O O Si O O O O Si O O Si O O O O O Si O O O O O O Si O O Si O O O Si O O O O O O Si O Si O O O Si O Si Si O Si Si Si Si Si O Si O Si O O O O Hf O Hf O O Hf O O Hf Hf Hf O Hf Hf O Hf O O O O O O O O Hf Hf O O O Hf Hf O Hf O O O O O Hf O O Hf Hf O O O Hf O O O O O Hf O O O Hf Hf O O O O Hf Hf Hf O O O O Nb O O B O O B Nb B O B O O O B B O O O O O O", "tags": "1110110010101001010011110011100110001110111001110010000001111010000001102221222211111211211112222121222122122211211222111121112111222122112121211111111111111111111111", "positions_angstrom": [[8.031, 7.975, 11.124], [9.875, 4.229, 11.609], [9.292, 7.622, 10.131], [8.092, 8.083, 7.809], [0.128, 2.469, 9.11], [8.007, 8.502, 15.154], [3.524, 4.917, 7.834], [3.116, 3.634, 6.89], [0.93, 9.272, 11.101], [4.098, 6.416, 5.342], [4.248, 3.292, 11.535], [0.769, 2.7, 5.913], [8.269, 7.248, 14.147], [2.774, 8.664, 6.312], [2.64, 6.227, 7.475], [7.409, 1.423, 9.925], [5.498, 5.743, 5.974], [10.524, 3.545, 10.295], [1.29, 6.825, 5.386], [4.812, 10.078, 5.906], [3.417, 8.695, 10.552], [4.744, 3.564, 10.022], [0.314, 5.495, 11.934], [2.612, 0.68, 10.498], [6.309, 0.128, 6.1], [5.06, 5.32, 7.481], [6.377, 10.604, 14.965], [2.461, 4.6, 12.375], [3.538, 4.46, 9.372], [6.863, 2.955, 7.544], [2.055, 2.389, 6.869], [5.093, 2.25, 9.141], [0.137, 5.078, 15.861], [10.346, 6.828, 7.727], [1.585, 2.335, 8.427], [8.13, 5.674, 8.822], [0.885, 1.045, 12.406], [7.148, 1.172, 14.007], [5.22, 10.526, 10.503], [6.619, 6.899, 5.918], [1.068, 0.395, 10.938], [-0.009, 1.007, 9.861], [6.895, 6.854, 10.789], [3.594, 10.123, 8.341], [2.75, 7.057, 6.081], [8.369, 4.717, 11.301], [6.098, 4.436, 10.077], [7.577, 9.463, 10.76], [6.418, 1.572, 5.341], [9.166, 7.465, 5.486], [6.826, 0.855, 12.455], [3.431, 10.082, 6.735], [10.021, 4.987, 5.976], [7.791, 7.989, 6.201], [2.642, 0.963, 6.371], [6.151, 4.342, 5.367], [6.517, 0.387, 7.685], [2.246, 8.459, 11.64], [8.345, 7.919, 12.679], [3.754, 10.165, 9.943], [6.743, 0.308, 10.95], [9.66, 3.036, 7.896], [7.351, 5.395, 10.23], [9.029, 7.041, 8.648], [10.364, 6.546, 6.116], [6.956, 3.012, 5.91], [6.589, 1.735, 8.571], [8.534, 3.008, 5.514], [9.867, 3.431, 6.321], [9.803, 3.232, 12.883], [6.851, 9.341, 15.95], [7.341, 9.453, 5.648], [5.96, 7.88, 23.571], [8.353, 9.629, 21.564], [3.153, 0.88, 23.519], [5.266, 4.335, 18.045], [5.632, 2.63, 21.76], [9.77, 0.876, 22.05], [5.96, 0.88, 23.572], [3.103, 9.631, 21.562], [0.424, 0.874, 18.26], [9.803, 2.61, 17.924], [1.814, 2.212, 17.709], [2.963, 2.489, 19.398], [0.848, 4.039, 17.38], [7.104, 9.629, 23.149], [1.076, 5.935, 18.185], [8.412, 2.617, 19.414], [4.518, 7.88, 22.045], [9.065, 6.72, 17.693], [3.049, 9.571, 19.452], [4.297, 4.286, 19.862], [5.824, 8.168, 16.344], [5.632, 6.129, 21.759], [3.102, 2.631, 21.562], [0.711, 0.877, 23.575], [3.102, 6.133, 21.563], [4.39, 2.441, 17.868], [8.401, 4.381, 23.524], [8.266, 6.322, 19.401], [1.856, 6.127, 23.15], [5.96, 4.381, 23.573], [0.381, 9.628, 21.762], [4.23, 7.841, 19.942], [7.105, 6.129, 23.15], [1.856, 2.628, 23.15], [1.799, 4.114, 19.412], [7.105, 2.629, 23.15], [0.71, 4.378, 23.578], [3.151, 4.38, 23.518], [6.805, 2.955, 18.302], [6.508, 5.794, 18.6], [8.352, 2.631, 21.565], [5.404, 7.637, 18.209], [4.373, 0.901, 19.94], [3.152, 7.88, 23.521], [9.768, 7.878, 22.05], [4.519, 4.381, 22.046], [7.014, 8.128, 19.347], [9.105, 4.46, 19.855], [4.065, 3.159, 14.562], [2.668, 6.047, 19.44], [0.38, 6.128, 21.763], [9.69, 6.59, 14.373], [4.02, 6.121, 17.962], [9.548, 7.932, 19.932], [0.38, 2.628, 21.765], [5.689, 0.926, 18.346], [9.778, 9.684, 17.944], [7.131, 0.815, 19.686], [0.712, 7.878, 23.574], [1.857, 9.626, 23.149], [9.768, 4.377, 22.051], [1.794, 8.01, 19.289], [8.402, 7.88, 23.524], [8.402, 0.878, 23.522], [9.621, 0.911, 19.891], [8.314, 9.651, 19.368], [4.52, 0.881, 22.047], [0.23, 7.777, 17.881], [5.631, 9.631, 21.759], [1.8, 0.709, 19.715], [8.352, 6.132, 21.565], [1.357, 10.263, 14.884], [10.433, 1.765, 13.894], [2.716, 4.257, 16.376], [3.152, 9.205, 15.43], [3.326, 3.64, 15.46], [8.744, 1.007, 14.319], [7.174, 5.984, 14.146], [2.083, 9.825, 16.063], [5.995, 4.5, 14.329], [2.419, 9.508, 14.29], [7.179, 10.163, 17.356], [1.651, 5.662, 12.079], [0.704, 2.476, 15.29], [2.163, 6.9, 11.904], [0.667, 7.452, 15.982], [10.524, 6.358, 15.447], [3.802, 4.319, 12.347], [1.797, 9.921, 17.359], [2.676, 9.164, 13.041], [5.59, 4.766, 16.05], [6.796, 2.768, 14.225], [4.589, 9.657, 18.14], [4.744, 5.079, 13.012]]}, "run_times": ["melt and quench of 2 cells with the learned potential PET-MAD, 64 runs (166 atoms): 2,622 to 7,358 s each on 4 vCPUs (AMD EPYC, Intel Xeon).", "r²SCAN relaxation, 128 runs (166 atoms): 108 to 1,376 s each on 16 vCPUs (AMD EPYC, Intel Xeon).", "HSE06 single point, 4 runs (166 atoms): 600 to 848 s each on 16 vCPUs (AMD EPYC, Intel Xeon)."]}